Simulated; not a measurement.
{"formula": "Al2S3", "space_group": "P6_1", "property": "relaxed structure and formation energy", "method": {"name": "r²SCAN", "program": "dft", "known_error": "On compounds other than oxides and halides in our tests, it missed measured formation enthalpies by 0.06 eV per atom and volumes by 1.6% on average. Its competing phases and elements may have used any of our builds. Put on one zero, their energies agreed within 0.13 meV per atom in nine of ten, but about one magnetic run in fifty ended in another state."}, "notes": ["A learned potential took the relaxation's first steps, and DFT finished it. No distortion of lower symmetry was looked for, except any that an order of spins or orbitals brings, so the crystal may be unstable against one.", "The hull is built from a list of measured and predicted phases of these elements, in the same method. Most of those were relaxed by a learned potential and then loosely by DFT, which in a few left the potential's cell as it was.", "A label such as Al1 counts that element's sites, in the structure's order.", "The formation energy is relative to fcc Al and orthorhombic S₈.", "The gap in r²SCAN is typically 20 to 30% too narrow, by our tests."], "structure": {"cell": {"a": 6.559, "c": 17.199}, "sites": [["Al", "6a", 0.0102, 0.3542, 0], ["Al", "6a", 0.008, 0.3058, 0.6342], ["S", "6a", 0.0055, 0.6596, 0.6318], ["S", "6a", 0.0418, 0.7095, 0.991], ["S", "6a", 0.0486, 0.3486, 0.7784]], "relaxed_in": "r²SCAN", "before_relaxation": {"source": "a calculated one from the Alexandria database", "space_group": "P6_1", "cell": {"a": 6.615, "c": 17.279}, "sites": [["Al", "6a", 0.0078, 0.3532, 0], ["Al", "6a", 0.0087, 0.3068, 0.6341], ["S", "6a", 0.0076, 0.6609, 0.6321], ["S", "6a", 0.0396, 0.708, 0.9911], ["S", "6a", 0.0475, 0.3487, 0.7786]]}}, "values": {"formation_energy_eV_per_atom": -1.243, "energy_above_hull_meV_per_atom": 0, "cohesive_energy_eV_per_atom": 4.45, "band_gap_eV": 3.56, "gap_is_direct": false, "least_direct_gap_eV": 3.76, "density_g_per_cm3": 2.33, "volume_Å3_per_atom": 21.36, "magnetic_order": "none", "dimensions_of_bonding": 3, "is_polar": true, "nearest_neighbours_Å": {"Al–S": 2.23}, "neighbours": {"Al1": "4 S (1 at 2.23, 1 at 2.24 and 2 at 2.27 Å) [AlS₄ tetrahedron, angles 95 to 118°]", "Al2": "5 S at 2.29 to 2.49 Å [AlS₅ trigonal bipyramid]", "S1": "3 Al (2 at 2.27 and 1 at 2.33 Å)", "S2": "3 Al (1 at 2.24, 1 at 2.29 and 1 at 2.48 Å)", "S3": "3 Al (1 at 2.23, 1 at 2.29 and 1 at 2.49 Å)"}, "shortest_distances_of_other_pairs_Å": {"Al–Al": 3.25}, "lowest_mixture_of_other_formulas": [{"formula": "Al11S16", "space_group": "P-4m2", "share_of_atoms": 0.982, "formation_energy_eV_per_atom": -1.198, "structure_is_by_analogy": true}, {"formula": "S", "share_of_atoms": 0.018}], "energy_above_that_mixture_meV_per_atom": -66}, "measured": ["Measured: band gap 4.1 eV.", "Measured: band gap 4.1 eV (α, 300 K).", "Measured: cohesive energy 4.59 eV per atom (heats of formation).", "Measured: density 2.37 g/cm³.", "Measured: density 2.32 g/cm³ (single crystal).", "Measured: formation enthalpy -724 kJ/mol, or -1.501 eV/atom (single crystal, 298 K).", "Measured: formation enthalpy -172.9 kcal/mol (298 K, combustion microbomb calorimetry)."], "notes_on_the_results": {"notes": ["Through its 4 S, Al1 shares an edge with 1 Al, and corners with 6 Al (Al–S–Al 108 to 118°). Through its 5 S, Al2 shares edges with 3 Al, and corners with 4 Al (Al–S–Al 112 to 118°).", "Another structure of this formula, one from the Materials Project in space group I4_1/amd, lies 1 meV per atom below the crystal, which counts as a tie, and its volume is about 13% smaller.", "The relaxed crystal is itself among the listed phases, one from the Materials Project, and the Materials Project or the COD lists a sample in its space group.", "No moments survive from a start with parallel spins.", "The band gap is indirect, from Γ to K. The least direct gap lies at a point near k = (0.32, 0.32, 0). Here k is in the reciprocal axes of the conventional cell."]}, "run_times": {"relaxation_and_ground_state": ["The learned potential PET-MAD, first guess at the structure, which DFT may not use (30 atoms): 16 s on 4 vCPUs (AMD EPYC).", "r²SCAN single point, 2 runs (30 atoms): 11 s (32 k-points, spin-polarised) and 11 s (108 k-points) on 16 vCPUs (AMD EPYC).", "r²SCAN relaxation (30 atoms, 32 k-points, 5 steps): 10 s on 16 vCPUs (AMD EPYC).", "r²SCAN single point with band energies, 3 runs (30 atoms, 32 k-points): from 10 s (bands at 14 k-points) to 30 s (bands at 51 k-points) on 16 vCPUs (AMD EPYC), summing to 55 s.", "Together these used 24 vCPU-minutes."]}}